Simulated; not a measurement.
{"formula": "TaNbMo6", "space_group": "Amm2", "property": "relaxed structure and formation energy", "method": {"name": "r²SCAN", "program": "dft", "known_error": "On alloys and other crystals with few anions or none in our tests, it missed measured formation enthalpies by 0.05 eV per atom and volumes by 1.5% on average. Its competing phases and elements may have used any of our builds. Put on one zero, their energies agreed within 0.13 meV per atom in nine of ten, but about one magnetic run in fifty ended in another state."}, "notes": ["A learned potential took the relaxation's first steps, and DFT finished it. No distortion of lower symmetry was looked for, except any that an order of spins or orbitals brings, so the crystal may be unstable against one.", "The values with spin–orbit coupling rest on a further run, with no atom moved. All the others leave it out.", "The hull is built from a list of measured and predicted phases of these elements, in the same method. Most of those were relaxed by a learned potential and then loosely by DFT, which in a few left the potential's cell as it was.", "In our tests the cohesive energies of 22 transition metals missed by 0.4 eV per atom on average, and a compound carries its elements' errors in proportion.", "The states at the Fermi level are averaged over about 0.1 eV.", "A label such as Mo1 counts that element's sites, in the structure's order.", "The formation energy is relative to bcc Ta, bcc Nb and bcc Mo."], "caution": "Some of these results are doubtful; see the notes after them.", "structure": {"cell": {"a": 4.508, "b": 8.984, "c": 6.375}, "sites": [["Ta", "2a", 0, 0, 0], ["Nb", "2b", 0.5, 0, 0.258], ["Mo", "2a", 0, 0, 0.5054], ["Mo", "2b", 0.5, 0, 0.7513], ["Mo", "4d", 0, 0.2499, 0.2526], ["Mo", "4e", 0.5, 0.2487, 0.0041]], "relaxed_in": "r²SCAN", "before_relaxation": {"source": "a calculated one from the Alexandria database", "space_group": "Amm2", "cell": {"a": 4.524, "b": 9.027, "c": 6.407}, "sites": [["Ta", "2a", 0, 0, 0], ["Nb", "2b", 0.5, 0, 0.2577], ["Mo", "2a", 0, 0, 0.5057], ["Mo", "2b", 0.5, 0, 0.7513], ["Mo", "4d", 0, 0.2499, 0.2527], ["Mo", "4e", 0.5, 0.2488, 0.0039]]}}, "values": {"formation_energy_eV_per_atom": -0.088, "energy_above_hull_meV_per_atom": 27, "cohesive_energy_eV_per_atom": 6.11, "band_gap_eV": 0.0, "states_at_fermi_level_per_eV_per_atom": 0.41, "unenhanced_sommerfeld_coefficient_mJ_per_K2_per_mol_of_atoms": 0.98, "density_g_per_cm3": 10.93, "volume_Å3_per_atom": 16.14, "magnetic_order": "none", "formation_energy_with_spin_orbit_eV_per_atom": -0.09, "band_gap_with_spin_orbit_eV": 0.0, "states_at_fermi_level_with_spin_orbit_per_eV_per_atom": 0.41, "dimensions_of_bonding": 3, "is_polar": true, "nearest_neighbours_Å": {"Mo–Mo": 2.74, "Nb–Mo": 2.75, "Ta–Mo": 2.75}, "neighbours": {"Ta": "12 Mo (6 at 2.75 to 2.76 and 6 at 3.15 to 3.22 Å) and 2 Nb at 2.79 Å", "Nb": "12 Mo (6 at 2.75 to 2.76 and 6 at 3.14 to 3.23 Å) and 2 Ta at 2.79 Å", "Mo1": "10 Mo (6 at 2.74 to 2.76 and 4 at 3.19 Å), 2 Nb at 2.75 Å and 2 Ta at 3.15 and 3.22 Å", "Mo2": "10 Mo (6 at 2.75 and 4 at 3.18 Å), 2 Ta at 2.76 Å and 2 Nb at 3.14 and 3.23 Å", "Mo3": "10 Mo (6 at 2.74 to 2.77 and 4 at 3.18 to 3.19 Å), 2 Ta at 2.75 and 2.76 Å and 2 Nb at 3.18 Å", "Mo4": "2 Nb at 2.75 and 2.76 Å, 10 Mo (6 at 2.75 to 2.77 and 4 at 3.19 Å) and 2 Ta at 3.17 Å"}, "lowest_mixture_of_other_formulas": [{"formula": "TaMo4", "space_group": "I4/mmm", "share_of_atoms": 0.625, "formation_energy_eV_per_atom": -0.115, "structure_is_from": "Alexandria"}, {"formula": "NbMo2", "space_group": "I4/mmm", "share_of_atoms": 0.375, "formation_energy_eV_per_atom": -0.114, "structure_is_from": "OQMD"}], "energy_above_that_mixture_meV_per_atom": 27}, "notes_on_the_results": {"notes": ["Another structure of this formula, one from OQMD in space group P4/mmm, lies 18 meV per atom below the crystal. That structure has a formation energy of −0.106 eV per atom and 16.1 Å³ per atom, and is listed with 8 atoms in its primitive cell. On its own mesh of k-points, that structure's gap is zero in r²SCAN.", "No lower state came from starting with parallel spins."]}, "run_times": {"relaxation_and_ground_state": ["The learned potential PET-MAD, first guess at the structure, which DFT may not use (8 atoms): 10 s on 4 vCPUs (AMD EPYC).", "r²SCAN single point, 5 runs (8 atoms): from 10 s (240 k-points, light settings) to 32 s (672 k-points) on 4 vCPUs (AMD EPYC), summing to 87 s.", "r²SCAN relaxation, 2 runs (8 atoms): 10 s (288 k-points, 7 steps) and 13 s (672 k-points, 4 steps) on 16 vCPUs (AMD EPYC).", "r²SCAN single point with band energies (8 atoms, 360 k-points, bands at 283 k-points): 11 s on 16 vCPUs (AMD EPYC).", "r²SCAN single point with density of states (8 atoms, 216 k-points, 1,728-point k-mesh for the density of states): 14 s on 16 vCPUs (AMD EPYC).", "r²SCAN+SOC single point with density of states (8 atoms, 216 k-points, 1,728-point k-mesh for the density of states): 43 s on 16 vCPUs (AMD EPYC).", "Together these used 31 vCPU-minutes."]}}